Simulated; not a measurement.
{"formula": "Rb2GeS3", "space_group": "C2/m", "property": "point defect", "of": {"defect": "interstitial Rb"}, "method": {"name": "r²SCAN+rVV10 supercell at one k-point, searched from several starting structures in PBEsol, corrected for its size, and set against HSE06's band edges", "program": "VASP 6.6.1, with our DFT code for the band edges and the permittivity, and pydefect 0.10.1 for the correction"}, "notes": ["Charges from +1 to −1 were calculated, in a supercell of 48 atoms whose images lie 11.8 Å apart. There, at one mean-value k-point, away from Γ, VASP relaxed six defect structures with PBEsol, and then, with r²SCAN+rVV10, the best at each charge that the defect held. A relaxation stops, often at its first step in the second functional, once it is predicted to gain under 4 meV more in the first or 8 meV in the second, and that gain is counted. One that runs out of steps may have up to 50 meV left. The size correction (after Kumagai and Oba) uses a static permittivity of 6.2 to 7.6 by axis.", "Only its likeliest places were calculated, so a lower one may have been missed. Only the nearest neighbours are listed, so longer bonds may be left out.", "The remaining notes are on the crystal's structure and ground state.", "The gap in r²SCAN+rVV10 is typically 20 to 30% too narrow, by our tests."], "caution": "Some of these results are doubtful; see the notes after them.", "values": {"stable_charges": null, "transition_levels": null, "formation_energy_with_fermi_level_at_valence_band_top_eV": null, "formation_energy_with_fermi_level_in_mid_gap_eV": null}, "structure": {"cell": {"a": 13.328, "b": 6.864, "c": 9.581, "beta": 124.89}, "sites": [["Rb", "4i", 0.082, 0, 0.3626], ["Rb", "4i", 0.3059, 0, 0.1844], ["Ge", "4i", 0.3804, 0, 0.8144], ["S", "4g", 0, 0.2552, 0], ["S", "4i", 0.2035, 0, 0.7739], ["S", "4i", 0.3873, 0, 0.5949]], "relaxed_in": "r²SCAN+rVV10", "starting_structure": "a measured one from the Crystallography Open Database"}, "ground_state": {"method": "r²SCAN+rVV10", "program": "our DFT code", "energy_above_hull_meV_per_atom": 0, "magnetic_order": "none"}, "notes_on_the_results": {"notes": ["The band edges are HSE06's, by our DFT code, 3.4 eV apart. Aligned by the mean electrostatic potential, HSE06's valence-band top lies 0.43 eV below r²SCAN+rVV10's, and its conduction-band bottom 0.33 eV above r²SCAN+rVV10's, whose gap is 2.64 eV with the supercell's settings. Unless it is said below, a deep level stays put while those edges move, so its depth changes by that edge's shift.", "The defect's levels aren't settled, since at a charge of −1 the whole cell rearranged. Started from the same rearrangement, the perfect supercell gains nothing that matters in PBEsol, so the rearrangement is the defect's own, and reaches too far for this cell.", "The study goes on without counting those runs of the defect, so none of the numbers below is settled. That leaves no calculated state at a charge of −1, though one there may be stable. It may lie far lower, so any formation energy below may be far too high, and any charge beyond those that were calculated is a guess. As the Fermi level rises through the gap, the defect's charge goes from +1 to 0. (+1/0) lies 2.38 eV above the valence-band top and 1.01 eV below the conduction-band bottom: its electron traps itself on and around one Ge (one with 4 S neighbours). That comes from the closed shell's own orbital, counted from the band edge, which avoids the self-interaction that spreads such a carrier. This level moves with that edge, so HSE06's shift is no part of its depth. In our tests an electron that spreads this far over its neighbours came out up to 1 eV deeper than in HSE06, where that charge often wasn't stable.", "At a charge of +1, it has 4 S at 3.00 to 3.12 Å and 4 Rb at 3.22 to 3.50 Å. At a charge of 0 the defect has the trapped electron. 34% of its orbital is on one Ge, with 50% in all on three S nearby. The Ge's 4 bonds to S, of 2.16 to 2.30 Å, lengthen by between 0.07 and 0.52 Å. The Ge moves 0.20 Å relative to those neighbours.", "Formation energy, not settled: 1.62 eV with the Fermi level in mid-gap (−0.08 eV at the valence-band top and 2.31 eV at the conduction-band bottom), under the conditions of growth that favour the defect most, with a chemical potential, counted from the element at 0 K, of −1.86 eV for Rb, in equilibrium with solid Rb₃GeS₃ (structure by analogy). Under the conditions that favour it least, it costs 0.73 eV more. Where the energy is below zero, the defect would form until it had moved the Fermi level.", "At a charge of 0 the defect can capture a hole from the valence-band top, which frees 2.38 eV. Its luminescence isn't settled, since its levels aren't, so these numbers are only for information. The atoms then move, by 6.8 amu^½ Å in mass-weighted distance, and give 1.36 eV to phonons, so the emission peaks at 1.02 eV. Of that relaxation, 0.24 eV is the correction for the cell's size, mostly for the ions' polarisation beyond it. The motion and its forces are only those within the cell. By the forces that set off that motion, the phonons' mean energy is 25 meV, and so the Huang–Rhys factor is 54. That makes the band 0.44 eV wide at half its height in the cold, and 0.65 eV at 300 K. The two states' parabolas cross 0.19 eV up, which is the classical barrier to capture without light. Any error in HSE06's gap passes into these energies.", "At a charge of −1 at least one starting structure didn't settle, or rearranged the whole cell, and is left out.", "These further numbers aren't settled. A state at a charge of −1 isn't counted, since the whole cell rearranged. If it is counted, then by r²SCAN+rVV10's own states, at +1 and −1, without the trapped one, (+1/−1) lies 0.63 eV below the conduction-band bottom.", "The remaining notes are on the crystal's structure and ground state.", "Learned potentials relaxed some other structures of this formula and put them higher, and DFT didn't calculate them, so one may still be lower."], "on_the_method": {"known_error": "This sort of defect wasn't checked systematically, but donors' levels deeper than 0.1 eV were 0.4 eV from measured ones on average, and anion vacancies' 0.6 eV; formation energies were 0.5 eV off for Schottky and Frenkel pairs, nearly all in halides, and a like calculation of neutral oxygen vacancies was 0.8 eV off."}}, "run_times": {"this_property": ["Our DFT code, r²SCAN single point, 2 runs (12 atoms): 7 s (30 k-points) and 13 s (108 k-points) on 4 vCPUs (AMD EPYC).", "Our DFT code, r²SCAN single point with band energies (12 atoms, 30 k-points, bands at 69 k-points): 7 s on 16 vCPUs (AMD EPYC).", "Our DFT code, r²SCAN single point with band energies (12 atoms, 30 k-points, bands at 11 k-points): 9 s on 4 vCPUs (AMD EPYC).", "Our DFT code, HSE06 single point with band energies (12 atoms, 30 k-points, bands at 2 k-points): 1.7 min on 16 vCPUs (Intel Xeon).", "Our DFT code, r²SCAN single point with band energies (12 atoms, 60 k-points, bands at 4 k-points): 12 s on 4 vCPUs (Intel Xeon).", "Our DFT code, r²SCAN DFPT Γ-point phonons, permittivity and Born charges with their ground state (12 atoms, 45 k-points, further k-points of its own for the field's response): 37 s on 16 vCPUs (Intel Xeon).", "pydefect, finite-size charge corrections, 15 runs: 2 s each on 4 vCPUs, summing to 30 s.", "Its runs, timed or not, include those on the perfect crystal, and any on an element, but not those behind its hull of competing phases."]}}